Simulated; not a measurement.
{"material": "amorphous Si₈₂Al₁₈ oxynitride with 68% N", "family": "silicate glasses and oxynitrides", "design": {"base": "Si", "second": "Al", "second_percent": 18, "third": null, "third_percent": 0, "fourth": null, "fourth_percent": 0, "nitrogen": 68}, "nominal_atomic_percent": {"Al": 7.42, "N": 39.96, "O": 18.81, "Si": 33.81}, "method": "One cell of this glass, which learned potentials quenched from the melt and DFT then relaxed. One cell's values scatter about the glass's. Springs kept the hot anions from pairing. So fast a quench leaves more disorder than a real glass has, and the composition may really crystallise or unmix. VASP then calculated the cells in r²SCAN+rVV10 at one k-point, without spin. A cell counts as relaxed if no force is over 0.15 eV/Å. A learned potential proposes how the ions follow a strain or a field, and directions in which it slides are pinned. That can leave one cell's modulus a fifth too high. The moduli are Voigt's averages, an upper bound. Neighbours are counted within 1.32 times the cation's usual distance to its three nearest anions, and their means are over the cations. The mean bond length averages each kind of bond's median. The formation energy is from the elements' crystals and molecules, whose runs had their own cutoff and k-meshes, with no correction. The electrons' responses are plain r²SCAN's. The spectrum is of independent electrons on a finer mesh, with the empty bands raised by HSE06's shift. Tauc's line is fitted where α is 30,000 to 200,000 per cm, and no gap is given where it ends well below the cells' lowest transitions. The index is at 633 nm, from ε∞ in a finite field, with that spectrum's dispersion.", "check_against_measurements": {"summary": "Against measurements on dense films and bulk glasses of oxides and oxynitrides, this method's mean error, and its root-mean-square error in a change, were: density 1% low and 5% (45 cases); Young's modulus 18% low and 21% (29 cases); index 1% high and 3% (34 cases); dielectric constant κ 3% low and 37% (76 cases); Tauc gap 13% low and 23% (31 cases, and 1 with no value). Over amorphous materials of all sorts, they were 1% high and 2% for 50 bond lengths, and 1% high and 13% for 53 coordination numbers. No formation energy or thermal conductivity was compared.", "properties": {"density": {"bar": "met", "least_change_taken_as_resolved": "12%"}, "Young's modulus": {"bar": "missed, with an error in a change of 21% (23% among films), against a bar of 11% and 64% for predicting no change", "least_change_taken_as_resolved": "26%"}, "refractive index": {"bar": "missed, with an error in a change of 4.1% among films, against a bar of 3.5% and 19% for predicting no change", "least_change_taken_as_resolved": "7%"}, "dielectric constant κ": {"bar": "missed, with an error in a change of 37% (45% among films), against a bar of 15% and 90% for predicting no change", "least_change_taken_as_resolved": "57%"}, "Tauc gap": {"bar": "missed, with an error in a change of 23%, against a bar of 9% and 39% for predicting no change", "least_change_taken_as_resolved": "26%"}, "mean bond length": {"bar": "missed, with an error in a change of 2.7% among films, against a bar of 2% and 22% for predicting no change", "least_change_taken_as_resolved": "4%"}, "mean coordination number": {"bar": "missed, with an error in a change of 13% (15% among films), against a bar of 10% and 69% for predicting no change", "least_change_taken_as_resolved": "17%"}}}, "atoms_in_the_cell": {"Al": 7, "N": 39, "O": 18, "Si": 33}, "density_g_per_cm3": 2.964, "youngs_modulus_gpa": 201.056, "mean_coordination": 4.075, "mean_bond_length_angstrom": 1.746, "formation_energy_ev_per_atom": -1.618, "bulk_modulus_gpa": 132.874, "shear_modulus_gpa": 80.563, "failures": [], "structure_from_the_learned_potential": {"cubic_cell_side_angstrom": 10.319, "positions_angstrom": {"Al": [[2.52, 7.631, 3.796], [8.953, 4.086, 3.086], [10.049, 1.101, 7.367], [1.094, 9.575, 6.014], [7.662, 7.118, 3.81], [4.057, 6.502, 1.447], [6.146, 9.824, 5.407]], "N": [[6.734, 10.199, 2.013], [2.202, 9.056, 7.327], [4.647, 4.838, 8.119], [2.481, 9.006, 10.103], [4.457, 3.214, 10.191], [7.215, 4.263, 9.145], [1.858, 3.597, 4.954], [7.81, 4.734, 6.493], [0.631, 0.587, 8.932], [5.559, 2.468, 2.267], [7.411, 5.254, 3.728], [8.943, 7.641, 4.942], [4.522, 0.609, 0.555], [6.24, 8.493, 4.009], [5.778, 2.092, 8.033], [3.161, 6.205, 10.003], [7.265, 7.194, 1.96], [8.08, 4.308, 1.439], [3.334, 4.215, 2.554], [3.453, 1.607, 3.896], [0.347, 4.931, 2.635], [1.061, 1.574, 3.292], [2.119, 1.747, 0.812], [7.155, 8.932, 6.632], [3.689, 8.215, 5.098], [4.672, 6.392, 3.306], [4.714, 7.94, 7.725], [5.632, 6.212, 5.79], [3.235, 1.016, 8.602], [2.222, 7.118, 1.99], [9.796, 2.857, 10.028], [9.112, 10.065, 3.627], [1.103, 1.046, 6.012], [5.199, 3.79, 4.732], [2.443, 5.803, 4.449], [4.662, 10.319, 6.402], [7.181, 1.806, 0.015], [1.837, 3.875, 8.828], [4.793, 8.238, 1.284]], "O": [[10.102, 0.558, 1.205], [0.486, 6.794, 0.241], [1.1, 8.683, 4.422], [5.479, 5.15, 1.288], [6.48, 9.806, 9.022], [9.971, 3.042, 7.284], [6.63, 6.747, 8.369], [2.836, 9.858, 2.315], [2.55, 5.789, 7.141], [0.164, 5.288, 6.087], [8.528, 1.923, 2.783], [9.537, 5.11, 8.7], [8.328, 1.094, 7.814], [9.805, 9.435, 6.702], [9.27, 3.369, 4.676], [9.959, 7.625, 2.543], [8.818, 7.072, 7.617], [6.445, 1.076, 4.419]], "Si": [[8.704, 8.231, 6.517], [2.051, 10.0, 8.732], [0.485, 1.48, 0.043], [5.621, 3.661, 8.889], [8.128, 3.349, 0.024], [6.323, 8.502, 8.029], [1.759, 5.092, 5.905], [3.715, 8.837, 6.665], [8.075, 5.598, 8.103], [3.488, 1.793, 10.116], [7.634, 0.588, 3.26], [9.933, 0.982, 2.743], [3.701, 9.463, 0.934], [2.945, 5.103, 8.678], [6.208, 8.524, 2.157], [5.056, 2.233, 3.901], [2.04, 7.369, 0.164], [0.574, 6.471, 1.859], [6.02, 1.178, 1.131], [4.515, 1.119, 7.581], [2.484, 1.134, 2.45], [7.078, 1.059, 8.763], [0.202, 3.825, 8.784], [5.054, 7.371, 4.609], [9.368, 4.077, 6.1], [5.209, 6.307, 7.48], [7.005, 5.508, 1.959], [1.838, 1.91, 4.824], [1.781, 4.471, 3.41], [9.853, 8.526, 3.878], [6.605, 4.859, 5.239], [4.625, 3.711, 1.485], [4.062, 4.981, 3.994]]}}, "structure_relaxed_by_dft": {"cubic_cell_side_angstrom": 10.299, "positions_angstrom": {"Al": [[2.517, 7.637, 3.772], [8.934, 4.06, 3.077], [10.024, 1.095, 7.354], [1.087, 9.563, 5.998], [7.647, 7.091, 3.803], [4.062, 6.488, 1.444], [6.135, 9.803, 5.395]], "N": [[6.723, 10.183, 2.01], [2.188, 9.026, 7.307], [4.635, 4.822, 8.095], [2.482, 8.983, 10.076], [4.442, 3.209, 10.169], [7.198, 4.264, 9.131], [1.875, 3.6, 4.949], [7.796, 4.731, 6.482], [0.62, 0.576, 8.918], [5.546, 2.466, 2.266], [7.392, 5.229, 3.723], [8.934, 7.606, 4.934], [4.51, 0.607, 0.552], [6.25, 8.474, 3.997], [5.764, 2.086, 8.023], [3.165, 6.19, 9.974], [7.262, 7.172, 1.958], [8.067, 4.293, 1.436], [3.321, 4.213, 2.543], [3.442, 1.595, 3.898], [0.34, 4.916, 2.614], [1.053, 1.58, 3.29], [2.108, 1.727, 0.814], [7.134, 8.9, 6.612], [3.689, 8.2, 5.079], [4.667, 6.38, 3.302], [4.703, 7.924, 7.714], [5.617, 6.199, 5.782], [3.224, 1.011, 8.582], [2.221, 7.099, 1.974], [9.779, 2.847, 10.014], [9.088, 10.05, 3.636], [1.103, 1.05, 6.013], [5.183, 3.785, 4.722], [2.414, 5.813, 4.424], [4.657, 10.29, 6.392], [7.164, 1.811, 0.008], [1.841, 3.861, 8.796], [4.795, 8.22, 1.281]], "O": [[10.076, 0.539, 1.21], [0.481, 6.778, 0.226], [1.098, 8.682, 4.409], [5.471, 5.141, 1.289], [6.475, 9.788, 9.005], [9.955, 3.036, 7.274], [6.617, 6.734, 8.365], [2.823, 9.82, 2.317], [2.55, 5.786, 7.121], [0.159, 5.282, 6.081], [8.506, 1.932, 2.776], [9.519, 5.097, 8.694], [8.306, 1.1, 7.777], [9.779, 9.424, 6.684], [9.256, 3.354, 4.668], [9.944, 7.619, 2.532], [8.807, 7.065, 7.623], [6.431, 1.078, 4.418]], "Si": [[8.686, 8.211, 6.507], [2.041, 9.976, 8.711], [0.477, 1.466, 0.047], [5.607, 3.65, 8.873], [8.113, 3.344, 0.022], [6.31, 8.484, 8.015], [1.753, 5.096, 5.883], [3.702, 8.816, 6.649], [8.057, 5.586, 8.093], [3.474, 1.788, 10.092], [7.617, 0.591, 3.257], [9.909, 0.981, 2.742], [3.7, 9.441, 0.931], [2.943, 5.092, 8.656], [6.214, 8.508, 2.142], [5.039, 2.234, 3.896], [2.038, 7.349, 0.155], [0.568, 6.458, 1.848], [6.008, 1.181, 1.125], [4.507, 1.109, 7.567], [2.477, 1.122, 2.451], [7.066, 1.066, 8.741], [0.204, 3.812, 8.767], [5.057, 7.358, 4.598], [9.348, 4.068, 6.091], [5.191, 6.295, 7.465], [7.003, 5.49, 1.954], [1.833, 1.913, 4.824], [1.773, 4.462, 3.395], [9.831, 8.507, 3.873], [6.587, 4.843, 5.233], [4.611, 3.703, 1.481], [4.042, 4.978, 3.995]]}}, "run_times": ["melt and quench on the learned potential PET-MAD-S 1.6 (with VASP's single points, to correct its pressure), 5 runs (97 to 102 atoms): 6,349 to 9,918 s each on 4 vCPUs (AMD EPYC).", "r²SCAN+rVV10 relaxation in VASP, 6 runs (97 to 102 atoms): 204 to 315 s each on 16 vCPUs (AMD EPYC, Intel Xeon).", "r²SCAN response to a field in VASP, 4 runs (97 to 102 atoms): 411 to 818 s each on 16 vCPUs (AMD EPYC, Intel Xeon).", "r²SCAN+rVV10 force constants in VASP, 4 runs (97 to 102 atoms): 342 to 481 s each on 16 vCPUs (AMD EPYC, Intel Xeon).", "r²SCAN+rVV10 elastic constants in VASP, 6 runs (97 to 102 atoms): 526 to 938 s each on 16 vCPUs (AMD EPYC).", "HSE06 levels in VASP, 4 runs (97 to 102 atoms): 64 to 105 s each on 16 vCPUs (AMD EPYC, Intel Xeon).", "r²SCAN optical spectrum in VASP, 4 runs (97 to 102 atoms): 527 to 854 s each on 16 vCPUs (AMD EPYC).", "melt and quench on the learned potential PET-MAD-S 1.6 (97 atoms): 3,185 s on 4 vCPUs (Intel Xeon)."]}